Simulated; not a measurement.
{"formula": "Sc2FeCo5B2", "space_group": "P4/mbm", "property": "plasma frequency and Fermi velocity", "method": {"name": "r²SCAN", "program": "The DFT code and BoltzTraP2 26.3.1", "known_error": "In our tests on 28 metals, its plasma frequencies missed the measured ones by 13% in the median and were mostly too high, most of all in the magnets Fe and FeSn, at 1.7 and 2.6 times the measured."}, "notes": ["BoltzTraP2 interpolated the bands from 255 irreducible k-points. The sums over the Fermi surface are at 300 K, without spin–orbit coupling. The plasma frequency is Drude's, unscreened. All electrons are taken to have one mean free path λ, which isn't calculated. Correlations that make electrons heavier are left out.", "These are the figures of the magnetic order that is given, and can change much with that order.", "The remaining notes are on the crystal's structure and ground state.", "r²SCAN puts the magnetic metals Cr, Fe and Co too low in energy beside many of their compounds, so one that has been made can seem unstable, most of all where that element is among its competing phases.", "r²SCAN can give a metal moments that are too large, or that the real one lacks, and can choose the wrong order."], "structure": {"cell": {"a": 8.702, "c": 2.919}, "sites": [["Sc", "4g", 0.1767, 0.6767, 0], ["Fe", "2a", 0, 0, 0], ["Co", "2c", 0, 0.5, 0.5], ["Co", "8j", 0.067, 0.2186, 0.5], ["B", "4g", 0.379, 0.879, 0]], "relaxed_in": "r²SCAN", "starting_structure": "a calculated one from the Alexandria database"}, "values": {"plasma_frequency_eV": 2.6, "rms_fermi_velocity_1e5_m_per_s": 3.93, "resistivity_times_mean_free_path_1e-16_ohm_m2": 31.2, "lowest_plasma_frequency_eV": 1.99, "highest_plasma_frequency_eV": 3.51, "resistivity_times_mean_free_path_along_best_axis_1e-16_ohm_m2": 19.3, "resistivity_times_mean_free_path_along_worst_axis_1e-16_ohm_m2": 45.1, "spin_polarisation_of_current_percent": 66}, "ground_state": {"method": "r²SCAN", "program": "dft", "energy_above_hull_meV_per_atom": 2, "magnetic_order": "ferrimagnetic"}, "notes_on_the_results": {"notes": ["The plasma frequency is 1.99 eV in the ab plane and 3.51 along c, with a root mean square of 2.60.", "The resistivity times λ is 45.1 × 10⁻¹⁶ Ω m² in the ab plane and 19.3 along c, with a harmonic mean of 31.2.", "The mean plasma frequency is 2.37 eV for the majority spin and 1.06 eV for the minority spin, which add in squares. In these sums the two spins have 0.12 and 0.06 states per eV and atom, with root-mean-square velocities of 4.43 and 2.73 × 10⁵ m/s. With one relaxation time, the current's spin polarisation is 66%, in favour of the majority spin."]}, "run_times": {"this_property": ["r²SCAN single point with band energies, 7 runs (20 atoms, 384 k-points, spin-polarised): from 31 s (bands at 50 k-points) to 61 s (bands at 255 k-points) on 16 vCPUs, summing to 5.4 min.", "BoltzTraP2, band interpolation and Boltzmann transport, 3 runs (20 atoms, 15 bands): from 5 s (50 irreducible k-points) to 11 s (255 irreducible k-points) on 4 vCPUs (Intel Xeon), summing to 25 s.", "Together these used 88 vCPU-minutes."]}}